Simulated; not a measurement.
{"formula": "K2SnP2", "space_group": "Ibam", "property": "Bader charges", "method": {"name": "r²SCAN+rVV10, with Bader's analysis of the density", "program": "our DFT code", "known_error": "In our tests on over 100 crystals, our DFT code's and VASP's mean charges of an element differed by 0.01 e in the median, and by about 0.3 e at most, in perchlorates, where our DFT code's match a calculation with all the electrons."}, "notes": ["A Bader charge is not an oxidation state: in a salt it's usually smaller, and in an alloy it also counts how the atoms share the space.", "Our own script averages the atoms' charges, and gives any maximum of the density on a bond between two like atoms of a non-metal or metalloid to those atoms.", "The values leave out spin–orbit coupling.", "The remaining notes are on the crystal's structure and ground state.", "The gap in r²SCAN+rVV10 is typically 20 to 30% too narrow, by our tests."], "structure": {"cell": {"a": 7.075, "b": 13.072, "c": 6.672}, "sites": [["K", "8j", 0.1538, 0.3537, 0], ["Sn", "4a", 0, 0, 0.25], ["P", "8j", 0.1885, 0.1044, 0]], "relaxed_in": "r²SCAN+rVV10", "starting_structure": "a calculated one, made by putting other elements into a structure from the Materials Project or the Crystallography Open Database and relaxing it with the learned potential PET-OMat"}, "values": {"mean_charges_e": {"K": 0.79, "Sn": 0.91, "P": -1.25}, "mean_basin_volumes_Å3": {"K": 23.8, "Sn": 21.1, "P": 42.8}}, "ground_state": {"method": "r²SCAN+rVV10", "program": "our DFT code", "energy_above_hull_meV_per_atom": 37, "magnetic_order": "none"}, "run_times": {"this_property": ["Our DFT code, r²SCAN+rVV10 single point with Bader charges (10 atoms, 128 k-points): 50 s on 4 vCPUs (Intel Xeon)."]}}